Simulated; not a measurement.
{"material": "amorphous SiO₂/largely crystalline HfO₂ with an oxide layer of 75% U and 25% Be", "family": "dipole layers between amorphous silica and largely crystalline hafnia", "design": {"dopant": "Be", "codopant": "U", "share": 75}, "added_cations_1e14_per_cm2": {"Be": 1.81, "U": 5.44}, "method": "Learned potentials made this structure. NEP89 quenched the two films, and PET-MAD relaxed them, and then, with every mass set to 25 u, melted the middle of the stack at 5000 K, held it at 3200 K for 4.5 ps, cooled it to 1400 K in 9 ps and then to 100 K, and relaxed it. r²SCAN at 500 eV (PAW, Γ point, dipole correction) then relaxed it for up to 12 steps, towards 0.12 eV/Å. Atoms tagged 0 stayed where the potentials put them, and those tagged 2 moved as one body. The undoped stacks' and crystalline oxides' values were calculated beforehand in the DFT code, with the same PAW files. A threshold shift is the vacuum step of a blank, which is the same stack with a layer of HfO₂, less this stack's.", "check_against_measurements": "This method missed its check: for six elements, differences between mean shifts were 0.32 V off, where 0.25 was allowed and predicting no change gives 0.44. That supports a large change's direction, and not its size. The other quantities are unchecked. No measured shift was compared for Be. No measured shift was compared for U.", "limits": "There is no silicon channel, gate metal or fixed charge, and the layer was put at the interface by hand. The potentials have no explicit long-range electrostatics. PET-MAD's energies favour large dipoles more than r²SCAN's do, so it probably exaggerates differences between layers. The slab's free faces can set its gap. The melt's height is fixed by an assumed volume for each oxide, which the added thickness mostly repeats.", "note": "This is one small glass. Its step scatters from glass to glass by 0.6 to 1.2 V, depending on the layer, so only the mean of many is a prediction. A state's shares are as the DFT code divides it among the atoms, and another division would give other shares.", "zero_of_the_shifts": "The blank only adds HfO₂ to HfO₂, which should shift nothing, yet its vacuum step lies 0.26 ± 0.05 V from that of the stack with no layer, for an unknown cause. So the zero of these shifts is unsure by about that much, and those from the blank were mostly more negative than the measured ones. This layer's mean shift is negative from the blank and positive from the stack with no layer, so the calculation doesn't show which way it moves a threshold.", "threshold_shift_of_all_cells_V": {"mean": -0.044, "standard_error": 0.062, "cells": 123, "mean_from_the_stack_with_no_layer": 0.228}, "r2SCAN": {"vacuum_step_hafnia_less_silica_eV": -1.399, "slab_gap_eV": 1.717, "highest_filled_state_shares": {"O": 0.85, "Si": 0.0, "Hf": 0.02, "U": 0.13, "Be": 0.0}, "lowest_empty_state_shares": {"O": 0.13, "Si": 0.0, "Hf": 0.01, "U": 0.86, "Be": 0.0}, "threshold_shift_V": 0.514, "largest_force_left_eV_per_angstrom": 0.686, "dopants": {"Be": {"effective_coordination_number": 3.4, "oxygen_bond_angstrom": 1.605, "share_of_its_oxygens_on_Si": 0.0, "share_of_its_oxygens_on_Hf": 1.0}, "U": {"effective_coordination_number": 5.1, "oxygen_bond_angstrom": 2.068, "share_of_its_oxygens_on_Si": 0.0, "share_of_its_oxygens_on_Hf": 0.69}}, "Si_O_Si_bridges": 48, "oxygens_on_one_Si": 1, "O_O_bonds": 0}, "structure_from_the_learned_potentials": {"cell_angstrom": [10.5, 10.5, 30.0], "elements": "O Si O O O O Si O O O Si O O Si O O Si Si Si O O Si O O O Si Si O Si O O O Si O O Si Si O O Si O Si O Si O O O O Si Si O O Si O O Si O O Si O O O O O O O Si O O O Si O O O Hf O O O O O Hf O O Hf O O Hf O O O Hf O O O Hf O O O Hf O Hf O O O O O O O O O O O Hf O O Hf Hf Hf O O Hf O O Hf Hf Hf Hf Hf Hf Hf O O O Hf Hf Hf O O O O O O Hf O O U U Be O U O O U O O O O O O O O O O O O O O Be U O O U", "tags": "0100100010110011011101001011001101001001100010000001001000010111011011111122122211121122122121122121112221121222221121222221212221111111211112121111111111111111111111111111", "positions_angstrom": [[7.891, 5.193, 6.484], [9.348, 1.809, 10.541], [6.822, 0.282, 8.214], [1.609, 0.13, 8.165], [1.871, 1.556, 10.44], [0.536, 1.276, 6.043], [8.693, 3.921, 7.149], [8.406, 7.182, 8.186], [3.532, 9.029, 12.097], [0.491, 7.145, 8.078], [8.838, 4.689, 10.261], [7.82, 1.725, 10.028], [2.058, 3.404, 5.534], [9.74, 7.282, 9.124], [9.692, 6.093, 10.264], [7.08, 8.927, 10.073], [4.563, 2.6, 8.423], [2.381, 8.02, 11.533], [3.32, 5.15, 12.176], [7.336, 5.002, 10.802], [5.439, 8.671, 7.918], [9.989, 9.376, 11.329], [3.94, 5.146, 5.396], [1.858, 6.798, 5.805], [3.12, 5.23, 10.349], [4.308, 0.776, 6.094], [6.042, 5.98, 11.089], [8.597, 3.702, 15.146], [6.03, 9.64, 9.068], [7.02, 7.79, 6.011], [3.018, 0.701, 17.329], [3.994, 1.1, 12.015], [7.302, 1.797, 8.48], [9.831, 8.74, 9.83], [4.41, 7.724, 5.65], [0.564, 7.515, 6.482], [7.14, 8.72, 11.687], [9.622, 7.086, 5.854], [4.414, 2.258, 5.346], [3.181, 2.22, 11.156], [9.819, 0.53, 11.445], [1.221, 1.483, 8.967], [6.127, 2.892, 8.521], [3.434, 6.524, 6.132], [2.47, 6.613, 12.31], [3.928, 3.719, 7.468], [5.436, 10.142, 5.737], [4.317, 1.161, 7.686], [8.194, 6.815, 6.605], [3.628, 3.622, 5.88], [8.135, 2.38, 7.196], [10.164, 5.69, 17.182], [0.884, 2.815, 6.464], [3.536, 6.479, 7.742], [10.133, 1.56, 9.156], [1.424, 10.497, 6.543], [8.848, 4.271, 8.709], [2.868, 0.084, 5.806], [5.616, 8.594, 6.301], [5.47, 6.689, 18.591], [0.703, 9.109, 6.224], [6.686, 7.193, 11.999], [2.867, 3.45, 12.14], [4.845, 10.179, 10.03], [10.112, 3.799, 6.375], [4.082, 2.661, 9.919], [3.626, 6.446, 9.405], [1.507, 2.741, 7.98], [5.26, 6.546, 9.779], [8.678, 8.885, 12.183], [4.597, 10.141, 11.648], [2.788, 7.766, 9.957], [0.945, 8.814, 11.788], [6.521, 6.266, 20.954], [10.11, 0.69, 23.125], [8.363, 10.074, 22.838], [1.174, 1.163, 19.007], [6.611, 9.752, 24.65], [8.361, 7.35, 22.646], [8.358, 2.101, 22.639], [4.922, 1.443, 16.892], [10.37, 3.018, 17.506], [0.906, 7.294, 14.954], [4.859, 8.605, 24.227], [10.076, 0.991, 21.058], [1.175, 6.649, 18.853], [1.359, 8.606, 24.231], [1.359, 4.828, 22.841], [4.693, 4.174, 19.322], [4.859, 10.075, 22.835], [8.359, 3.352, 24.225], [10.172, 3.535, 20.622], [8.36, 4.826, 22.838], [8.439, 9.101, 19.005], [8.263, 7.644, 20.501], [3.111, 2.059, 24.594], [3.114, 7.31, 24.603], [6.681, 3.535, 20.741], [6.61, 5.939, 23.129], [2.962, 0.971, 20.98], [1.342, 7.639, 20.56], [8.399, 6.535, 14.892], [4.857, 4.827, 22.839], [6.606, 7.311, 24.598], [6.609, 2.06, 24.592], [8.258, 6.258, 19.036], [1.656, 2.376, 15.278], [4.856, 7.352, 22.643], [4.133, 3.247, 16.666], [4.857, 2.101, 22.638], [10.106, 2.058, 24.597], [1.359, 10.076, 22.838], [3.109, 0.69, 23.123], [1.356, 7.354, 22.648], [0.771, 9.713, 16.547], [2.944, 10.344, 19.28], [8.361, 8.604, 24.229], [4.732, 7.608, 20.446], [3.108, 9.752, 24.651], [1.356, 2.103, 22.641], [4.858, 3.352, 24.224], [10.111, 9.751, 24.654], [10.107, 7.309, 24.607], [1.036, 1.37, 16.796], [10.109, 5.942, 23.132], [4.938, 2.421, 20.563], [1.358, 3.354, 24.227], [6.611, 0.688, 23.123], [3.108, 5.942, 23.131], [6.792, 10.45, 19.065], [10.067, 8.738, 20.909], [3.163, 6.131, 20.817], [6.735, 1.008, 20.935], [3.344, 3.266, 14.848], [10.096, 10.189, 19.513], [8.414, 2.407, 20.546], [6.609, 4.5, 24.652], [3.216, 3.434, 21.083], [10.136, 6.224, 20.923], [3.994, 8.665, 18.612], [6.514, 2.039, 18.125], [10.109, 4.499, 24.654], [1.451, 2.506, 20.59], [3.107, 4.5, 24.654], [6.382, 8.817, 20.37], [10.367, 5.003, 18.887], [1.452, 7.851, 16.582], [3.168, 4.663, 20.066], [4.77, 0.846, 19.215], [6.582, 4.966, 19.011], [5.958, 9.872, 17.281], [6.842, 1.678, 15.687], [4.824, 7.955, 16.851], [6.96, 4.555, 16.982], [5.767, 6.824, 15.548], [1.788, 4.128, 19.29], [5.006, 5.25, 12.073], [8.392, 3.747, 18.913], [6.072, 3.772, 14.268], [4.583, 1.636, 14.729], [9.484, 3.381, 11.065], [3.012, 6.66, 16.891], [3.095, 8.768, 20.858], [8.617, 1.094, 18.948], [3.326, 4.951, 13.888], [3.468, 8.9, 15.889], [6.061, 9.786, 12.323], [5.978, 2.208, 14.561], [8.374, 2.526, 16.853], [1.268, 9.115, 19.035], [9.521, 1.036, 16.306], [7.201, 5.235, 14.794]]}, "structure_after_r2SCAN": {"cell_angstrom": [10.5, 10.5, 30.0], "elements": "O Si O O O O Si O O O Si O O Si O O Si Si Si O O Si O O O Si Si O Si O O O Si O O Si Si O O Si O Si O Si O O O O Si Si O O Si O O Si O O Si O O O O O O O Si O O O Si O O O Hf O O O O O Hf O O Hf O O Hf O O O Hf O O O Hf O O O Hf O Hf O O O O O O O O O O O Hf O O Hf Hf Hf O O Hf O O Hf Hf Hf Hf Hf Hf Hf O O O Hf Hf Hf O O O O O O Hf O O U U Be O U O O U O O O O O O O O O O O O O O Be U O O U", "tags": "0100100010110011011101001011001101001001100010000001001000010111011011111122122211121122122121122121112221121222221121222221212221111111211112121111111111111111111111111111", "positions_angstrom": [[7.891, 5.193, 6.484], [9.326, 1.84, 10.56], [6.822, 0.282, 8.214], [1.609, 0.13, 8.165], [1.936, 1.475, 10.424], [0.536, 1.276, 6.043], [8.693, 3.921, 7.149], [8.406, 7.182, 8.186], [3.498, 9.124, 12.076], [0.491, 7.145, 8.078], [8.804, 4.704, 10.256], [7.81, 1.736, 10.028], [2.058, 3.404, 5.534], [9.74, 7.282, 9.124], [9.666, 6.104, 10.27], [7.103, 8.976, 10.06], [4.563, 2.6, 8.423], [2.352, 8.124, 11.483], [3.163, 5.219, 12.068], [7.271, 4.998, 10.747], [5.439, 8.671, 7.918], [9.96, 9.411, 11.315], [3.94, 5.146, 5.396], [1.858, 6.798, 5.805], [3.031, 5.275, 10.335], [4.308, 0.776, 6.094], [6.026, 6.006, 11.051], [7.161, 3.57, 14.74], [6.03, 9.64, 9.068], [7.02, 7.79, 6.011], [1.836, 0.777, 17.048], [4.141, 1.193, 11.99], [7.302, 1.797, 8.48], [9.824, 8.746, 9.826], [4.41, 7.724, 5.65], [0.564, 7.515, 6.482], [7.135, 8.748, 11.668], [9.622, 7.086, 5.854], [4.414, 2.258, 5.346], [3.189, 2.231, 11.12], [9.796, 0.556, 11.451], [1.221, 1.483, 8.967], [6.127, 2.892, 8.521], [3.434, 6.524, 6.132], [2.403, 6.715, 12.257], [3.928, 3.719, 7.468], [5.436, 10.142, 5.737], [4.317, 1.161, 7.686], [8.194, 6.815, 6.605], [3.628, 3.622, 5.88], [8.135, 2.38, 7.196], [9.023, 5.761, 16.806], [0.884, 2.815, 6.464], [3.536, 6.479, 7.742], [10.145, 1.598, 9.192], [1.424, 10.497, 6.543], [8.848, 4.271, 8.709], [2.868, 0.084, 5.806], [5.616, 8.594, 6.301], [4.253, 6.559, 18.275], [0.703, 9.109, 6.224], [6.608, 7.252, 11.881], [2.691, 3.456, 12.06], [4.822, 10.181, 10.003], [10.112, 3.799, 6.375], [4.075, 2.756, 9.919], [3.584, 6.483, 9.378], [1.507, 2.741, 7.98], [5.202, 6.502, 9.755], [8.662, 8.901, 12.17], [4.62, 10.168, 11.61], [2.791, 7.827, 9.925], [0.934, 8.898, 11.764], [5.404, 6.151, 20.568], [8.975, 0.589, 22.731], [7.227, 9.972, 22.444], [0.042, 1.132, 18.671], [5.475, 9.65, 24.256], [7.226, 7.249, 22.252], [7.223, 1.999, 22.245], [3.769, 1.301, 16.586], [9.225, 3.02, 17.159], [-0.419, 7.526, 14.814], [3.724, 8.503, 23.833], [8.905, 0.873, 20.616], [0.042, 6.582, 18.465], [0.224, 8.505, 23.837], [0.224, 4.726, 22.447], [3.532, 4.038, 18.933], [3.724, 9.973, 22.442], [7.224, 3.25, 23.831], [9.001, 3.453, 20.218], [7.225, 4.724, 22.445], [7.272, 8.994, 18.571], [7.153, 7.586, 20.102], [1.976, 1.958, 24.2], [1.979, 7.209, 24.209], [5.529, 3.43, 20.361], [5.474, 5.838, 22.736], [1.838, 0.918, 20.604], [0.246, 7.557, 20.208], [6.677, 6.158, 14.364], [3.722, 4.725, 22.445], [5.471, 7.21, 24.204], [5.474, 1.958, 24.198], [7.118, 6.19, 18.633], [0.684, 2.452, 15.002], [3.721, 7.25, 22.249], [3.225, 3.2, 16.206], [3.722, 1.999, 22.245], [8.971, 1.956, 24.204], [0.224, 9.974, 22.444], [1.974, 0.589, 22.73], [0.221, 7.252, 22.254], [-0.855, 9.875, 16.744], [1.812, 10.324, 18.926], [7.226, 8.502, 23.835], [3.598, 7.54, 20.121], [1.973, 9.651, 24.257], [0.221, 2.001, 22.247], [3.723, 3.25, 23.83], [8.976, 9.649, 24.26], [8.972, 7.207, 24.213], [-0.143, 1.44, 16.469], [8.974, 5.84, 22.738], [3.78, 2.336, 20.192], [0.223, 3.252, 23.833], [5.476, 0.587, 22.729], [1.973, 5.84, 22.737], [5.663, 10.324, 18.672], [8.96, 8.642, 20.385], [2.026, 6.044, 20.424], [5.624, 0.899, 20.514], [2.455, 3.121, 14.454], [8.985, 10.095, 18.918], [7.29, 2.267, 20.125], [5.474, 4.398, 24.258], [2.068, 3.369, 20.718], [9.01, 6.114, 20.518], [2.894, 8.609, 18.375], [5.383, 1.898, 17.748], [8.974, 4.397, 24.261], [0.287, 2.451, 20.231], [1.972, 4.398, 24.26], [5.278, 8.71, 20.024], [9.19, 4.924, 18.492], [0.029, 7.857, 16.505], [2.025, 4.576, 19.684], [3.649, 0.744, 18.856], [5.425, 4.894, 18.678], [4.693, 9.73, 16.92], [5.651, 1.334, 15.307], [3.441, 7.884, 16.556], [5.643, 4.364, 16.618], [4.414, 6.877, 15.302], [0.617, 4.078, 18.924], [4.926, 5.33, 12.101], [7.205, 3.681, 18.535], [4.783, 3.115, 13.769], [3.266, 1.227, 14.523], [9.457, 3.411, 11.073], [1.827, 6.611, 16.578], [1.968, 8.694, 20.574], [7.495, 1.002, 18.451], [3.078, 5.016, 13.791], [1.7, 8.924, 15.969], [6.056, 9.815, 12.307], [4.721, 1.587, 14.097], [7.118, 2.422, 16.38], [0.277, 8.969, 18.666], [8.449, 1.242, 15.603], [5.455, 4.874, 14.408]]}, "run_times": ["melt and quench of 2 cells with the learned potential PET-MAD, 64 runs (172 atoms): 2,895 to 4,950 s each on 4 vCPUs (AMD EPYC, Intel Xeon).", "r²SCAN relaxation, 128 runs (172 atoms): 465 to 4,455 s each on 16 vCPUs (AMD EPYC, Intel Xeon).", "HSE06 single point, 4 runs (172 atoms): 569 to 924 s each on 16 vCPUs (AMD EPYC)."]}